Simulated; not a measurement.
{"formula": "Sr3MgPdO6", "space_group": "R-3c", "property": "large polarons", "method": {"name": "r²SCAN, by Fröhlich's model and Feynman's solution of it, from the band masses, the Born charges and the vibrations at Γ", "program": "dft", "known_error": "In our tests on six simple semiconductors and halides, the electrons' coupling lay within 20% of the value that follows from measurements in five (listed by Devreese, arXiv:cond-mat/0004497) and was half of it in CuCl (whose measured phonon we took from memory), and holes, edges of d or f bands and compounds of Pb, Bi or Po weren't tested."}, "notes": ["Masses are in electron masses, at the polar phonons' energy from each band edge, and α is the Fröhlich coupling. The model leaves out short-range forces, which can trap a carrier whatever its α.", "Here k is in the reciprocal vectors of the cell that is given.", "The remaining notes are on the crystal's structure and ground state.", "In our tests on compounds of Rh, Ir, Pd, Pt or Au with oxygen or a halogen, the gap in r²SCAN was typically 30 to 50% narrower than HSE06's, which may itself be too wide."], "structure": {"cell": {"a": 9.635, "c": 11.014}, "sites": [["Sr", "18e", 0.3667, 0, 0.25], ["Mg", "6a", 0, 0, 0.25], ["Pd", "6b", 0, 0, 0], ["O", "36f", 0.0218, 0.1726, 0.3851]], "relaxed_in": "r²SCAN", "starting_structure": "a guess, made by putting other elements into another crystal's structure, and relaxing or resizing it with learned potentials"}, "values": {"electron_frohlich_coupling": null, "electron_polaron_binding_meV": null, "electron_polaron_mass_m_e": null, "hole_frohlich_coupling": null, "hole_polaron_binding_meV": null, "hole_polaron_mass_m_e": null, "mean_longitudinal_polar_phonon_meV": 54}, "ground_state": {"method": "r²SCAN", "program": "dft", "energy_above_hull_meV_per_atom": 0, "magnetic_order": "none"}, "notes_on_the_results": {"notes": ["ε∞ is 4.38 and ε₀ is 12.1, and 1/ε∞ − 1/ε₀, as a mean over directions, is 0.145. The longitudinal polar modes that screen most lie between 29 and 81 meV.", "Electrons, at Γ: the conductivity mass is 7.0, and α uses ⟨√m⟩² = 11, over 4 bands. Summed over the polar modes, α is 7.81, and with a mean phonon of 54 meV the length √(ħ/2mω) is 2.5 Å. The polaron is bound by 505 meV, and its mass is 440. With the band's anisotropy, the coupling is taken to add to the polaron's mass as α = 9.00 would in a round band. The bands' mixing, which is left out, would make the polaron heavier. By direction and band, the masses run from about 1.9 to 39 or more, so one mass stands for them only roughly. The polaron's binding and mass are unsure, since so strongly coupled a carrier may well trap itself and hop, which a large polaron's model doesn't describe. None of these numbers for the electrons counts as a value, since in r²SCAN another valley at a point near k = (0.44, 0, 0.27), or a flat stretch of the band, lies within 0.05 eV of their edge, and the model leaves that out.", "Holes, at the zone-boundary point k = (0.5, 0.5, 0): the conductivity mass is 2.6, and α uses ⟨√m⟩² = 2.6. Summed over the polar modes, α is 3.85, and with a mean phonon of 54 meV the length √(ħ/2mω) is 5.2 Å. The polaron is bound by 218 meV, and its mass is 6.4. So heavy a carrier, with so short a length, may really be a small polaron, which this model doesn't describe. None of these numbers for the holes counts as a value, since in r²SCAN another valley at Γ, or a flat stretch of the band, lies within 0.05 eV of their edge, and the model leaves that out."]}, "run_times": {"this_property": ["r²SCAN DFPT Γ-point phonons, permittivity and Born charges with their ground state (22 atoms, 54 k-points, further k-points of its own for the field's response): 49 s on 16 vCPUs (AMD EPYC).", "r²SCAN single point with band energies, 2 runs (22 atoms, 32 k-points): 6 s (bands at 56 k-points) and 17 s (bands at 105 k-points) on 16 vCPUs (AMD EPYC).", "r²SCAN single point with band energies, 4 runs (22 atoms, 32 k-points): from 9 s (bands at 3 k-points) to 17 s (bands at 12 k-points) on 4 vCPUs (AMD EPYC), summing to 52 s.", "Together these used 23 vCPU-minutes."]}}